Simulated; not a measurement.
{"formula": "Y8CAs4S3", "space_group": "R-3m", "property": "relaxed structure and formation energy", "method": {"name": "r²SCAN", "program": "dft", "known_error": "On compounds other than oxides and halides in our tests, it missed measured formation enthalpies by 0.06 eV per atom and volumes by 1.6% on average. Its competing phases and elements may have used any of our builds. Put on one zero, their energies agreed within 0.13 meV per atom in nine of ten, but about one magnetic run in fifty ended in another state."}, "notes": ["A learned potential took the relaxation's first steps, and DFT finished it. No distortion of lower symmetry was looked for, except any that an order of spins or orbitals brings, so the crystal may be unstable against one.", "The hull is built from a list of measured and predicted phases of these elements, in the same method. Most of those were relaxed by a learned potential and then loosely by DFT, which in a few left the potential's cell as it was.", "In our tests the cohesive energies of 22 transition metals missed by 0.4 eV per atom on average, and a compound carries its elements' errors in proportion.", "The states at the Fermi level are averaged over about 0.1 eV.", "A label such as Y1 counts that element's sites, in the structure's order.", "Our list of phases has no other structure of this formula, so none was compared."], "structure": {"cell": {"a": 7.976, "c": 19.46}, "sites": [["Y", "6c", 0, 0, 0.2499], ["Y", "18h", 0.1566, 0.8434, 0.0783], ["C", "3a", 0, 0, 0], ["As", "3b", 0, 0, 0.5], ["As", "9d", 0.5, 0, 0.5], ["S", "9e", 0.5, 0, 0]], "relaxed_in": "r²SCAN", "before_relaxation": {"source": "a calculated one from the Alexandria database", "space_group": "R-3m", "cell": {"a": 7.987, "c": 19.521}, "sites": [["Y", "6c", 0, 0, 0.2502], ["Y", "18h", 0.1566, 0.8434, 0.0779], ["C", "3a", 0, 0, 0], ["As", "3b", 0, 0, 0.5], ["As", "9d", 0.5, 0, 0.5], ["S", "9e", 0.5, 0, 0]]}}, "values": {"formation_energy_eV_per_atom": -1.84, "energy_above_hull_meV_per_atom": 61, "cohesive_energy_eV_per_atom": 5.65, "band_gap_eV": 0.0, "states_at_fermi_level_per_eV_per_atom": 0.21, "unenhanced_sommerfeld_coefficient_mJ_per_K2_per_mol_of_atoms": 0.48, "density_g_per_cm3": 5.2, "volume_Å3_per_atom": 22.33, "magnetic_order": "none", "dimensions_of_bonding": 3, "is_polar": false, "nearest_neighbours_Å": {"Y–C": 2.65, "Y–As": 2.82, "Y–S": 2.82}, "neighbours": {"Y1": "3 As at 2.82 Å and 3 S at 2.82 Å [YAs₃S₃ octahedron]", "Y2": "1 C at 2.65 Å, 3 As (2 at 2.82 and 1 at 2.99 Å) and 2 S at 2.82 Å [YCAs₃S₂ octahedron, angles 86 to 94°]", "C": "6 Y at 2.65 Å", "As1": "6 Y at 2.99 Å", "As2": "6 Y at 2.82 Å", "S": "6 Y at 2.82 Å"}, "shortest_distances_of_other_pairs_Å": {"Y–Y": 3.74}, "lowest_mixture_of_other_formulas": [{"formula": "Y5As4S", "space_group": "I4/m", "share_of_atoms": 0.625, "formation_energy_eV_per_atom": -1.945, "structure_is_by_analogy": true}, {"formula": "Y3CS2", "space_group": "C2/m", "share_of_atoms": 0.375, "formation_energy_eV_per_atom": -1.829, "structure_is_by_analogy": true}], "energy_above_that_mixture_meV_per_atom": 61}, "notes_on_the_results": {"notes": ["Through its 3 As and 3 S, Y1 shares edges with 12 Y, and corners with 6 Y (Y–As/S–Y 180°). Through its 1 C, 3 As and 2 S, Y2 shares edges with 12 Y, and corners with 6 Y (Y–C/As/S–Y 180°).", "The formation energy is relative to hcp Y (ferromagnetic in r²SCAN, unlike the real metal; the moments lower that metal by about 40 meV per Y atom), graphite, black As (not its usual form) and orthorhombic S₈.", "No lower state came from starting with parallel spins."]}, "run_times": {"relaxation_and_ground_state": ["The learned potential PET-MAD, first guess at the structure, which DFT may not use (16 atoms): 11 s on 4 vCPUs (AMD EPYC).", "r²SCAN single point, 4 runs (16 atoms): from 8 s (98 k-points, light settings) to 21 s (98 k-points, spin-polarised, light settings) on 4 vCPUs, summing to 53 s.", "r²SCAN single point (16 atoms, 676 k-points): 24 s on 16 vCPUs (Intel Xeon).", "r²SCAN relaxation (16 atoms, 5×5×5 k-mesh, 4 steps): 8 s on 16 vCPUs (Intel Xeon).", "r²SCAN single point with band energies (16 atoms, 5×5×5 k-mesh, bands at 91 k-points): 11 s on 16 vCPUs (AMD EPYC).", "Together these used 16 vCPU-minutes."]}}